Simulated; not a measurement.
{"step": "W((CH3)3CN)* → W(CH3C(CH2)(CH3)N)* + H*", "face": "tetragonal WSi₂(112)", "about": "Part of a network of reactions for the thermal atomic layer deposition of WSi2 on itself. The slab was cut from the crystal at rev-vdW-DF2's lattice (a = 3.226, c = 7.858 Å), and is 8.4 Å thick, with its lowest 57% of atoms held and Si outermost. In rev-vdW-DF2 it had the lowest surface energy of 19 endings of 9 low-index faces that aren't polar, each in its smallest cell, at chemical potentials midway between those of the film's equilibria with its two neighbouring solids. In rev-vdW-DF2's tests of this slab with Cl, CO and an adatom, a finer k-mesh than the energies' moved an energy of adsorption by up to 0.005 eV (0.3%), a wider cell (where the site was the same) by 0.04 eV (2.4%), and more held layers by 0.09 eV (5.5%), where the percentages are of those energies' mean size. Its outer atoms shift off their symmetric places, in patterns that lie within 0.02 eV a cell of one another. The film is taken to be this form of the crystal, though it may grow in another, or be amorphous.", "method": "Plane-wave PAW DFT in our DFT code. rev-vdW-DF2 made the structures and vibrations, from starts that learned potentials proposed, and r²SCAN+rVV10, optB88-vdW and RPBE are single points on those structures. optB88-vdW is close kin to rev-vdW-DF2, so their agreement shows little, and RPBE has no dispersion, so it binds large fragments too weakly. A star marks what is adsorbed. Each fragment is alone in its cell on a clean face, where a film that grows is crowded and rough. Energies are electronic, with no zero-point energy unless they say so. The slab is W24Si60, with its lowest 48 atoms held, in a cell of 1.24 nm² by 27.5 Å, with a dipole correction. Its k-mesh is 2×2 shifted for structures and 3×3 for energies, which are extrapolated from a Gaussian smearing of 0.2 eV. Each energy had a search for lower electronic states. rev-vdW-DF2's also tested for a magnet, and the other methods have spin only where it found one. Wavenumbers are with the slab held still, so by the reduced mass the stretch of a bond to one of its atoms is too low, by up to about half where that atom is much the lighter. Reactants and products are each at their lowest found, and apart, from runs that aren't among those timed here. Atoms count as bonded within 1.22 times the sum of their covalent radii plus 0.1 Å, and hollows of different stacking aren't told apart.", "search": "The learned potential PET-MAD began 18 scans and 40 guesses with the bonds half made, and refined the lowest, which it also tried at 24 other places. Another learned potential climbed from 32 copies of the lowest tops. DFT tried 4 of the lowest paths, and a lower one may exist. Moves between sites and conformers are taken to be faster than the step. One calculator jumped between all these structures, which is the likely cause of any warning on its trajectory's energy.", "known_errors": ["Against 15 barriers of small molecules on Ru, Rh, Ir and NiAl, derived from measurements (three are those of functionals that match molecular beams, one of them RPBE), the mean absolute error was 0.41 eV (46% of the mean size) in rev-vdW-DF2, 0.50 (55%) in r²SCAN+rVV10, 0.35 (39%) in optB88-vdW and 0.16 (18%) in RPBE. On average rev-vdW-DF2 put the 7 from the gas 0.56 eV (77%) too low, the 5 splittings on the surface 0.29 eV (31%) too low and the 3 recombinations 0.28 eV (22%) too high. In rev-vdW-DF2, 29 differences between them of over 0.2 eV (0.87 on average) were 58% off, and 86% had the right sign. So rev-vdW-DF2 missed our pass mark (0.2 eV and 25%, with differences under 50% off and 85% right in sign). RPBE met it. Trends between faces are barely tested. No measured case had a halogen, a precursor or a large ligand, or was on Mo or a silicide.", "In all 26 whole reactions that were checked against tabulated enthalpies (of metal halides, carbonyls and RuO₄), all four methods put the way from the gaseous precursor to the film too far uphill, by a mean 1.6 to 1.9 eV a molecule (47% to 57% of the mean size). Their spread doesn't show this error, and how it's shared among the steps is unknown.", "A random 162 steps were searched again on PET-MAD alone, about three times as hard and from another seed. In rev-vdW-DF2 its top was over 0.1 eV lower (about 14% of a typical barrier) in 24, and that much higher in 11. Only 10 of the lower ones were converged saddles that lead to the products, and those were at most 0.5 eV lower.", "As a test of the program alone, VASP made r²SCAN+rVV10 single points on the same structures for 1099 steps of smaller fragments without spin. Its barriers differed from our DFT code's by a mean 0.004 eV (0.6% of their mean size), and by at most 0.03."], "outcome": "The top is a saddle that was converged on DFT's forces, with a negative curvature along its mode. DFT relaxations from its two sides gave the structures before and after it. Those could stop at 0.05 eV/Å, so either may be a shelf and no true minimum.", "top_above_the_reactants_eV": {"rev-vdW-DF2": 1.87, "r²SCAN+rVV10": 1.93, "optB88-vdW": 1.97, "RPBE": 2.31, "range": "0.44 eV, 22% of their mean size (0.10 eV without RPBE)"}, "reaction_energy_eV": {"rev-vdW-DF2": -0.15, "r²SCAN+rVV10": -0.2, "optB88-vdW": -0.15, "RPBE": 0.26, "range": "0.46 eV, 242% of their mean size (0.05 eV without RPBE)", "signs": "differ, but only by RPBE's"}, "rates": {"about": "By transition-state theory, at kT/h over the highest in free energy of the top and the two sides, with no tunnelling, diffusion or count of equivalent paths. Where two fragments meet, a constant is per site, and is to be multiplied by both coverages. The adsorbate's atoms vibrate harmonically on a rigid slab, with imaginary modes and those under 50 cm⁻¹ raised to that, which understates the entropy of what is loosely bound.", "°C": [200, 300, 400], "forward": {"rev-vdW-DF2_zero_point_change_to_the_top_eV": -0.2, "rev-vdW-DF2_prefactor_over_the_top_at_300_°C_per_s": "8.8e+11", "log10_rate_constant_per_s": {"rev-vdW-DF2": [-5.9, -2.8, -0.6], "r²SCAN+rVV10": [-6.5, -3.3, -1.0], "optB88-vdW": [-7.0, -3.6, -1.3], "RPBE": [-10.5, -6.6, -3.8], "range": [4.6, 3.8, 3.2], "range_without_RPBE": [1.1, 0.8, 0.7]}}, "backward": {"rev-vdW-DF2_zero_point_change_to_the_top_eV": -0.09, "rev-vdW-DF2_prefactor_over_the_top_at_300_°C_per_s": "1.3e+13", "log10_rate_constant_per_s": {"rev-vdW-DF2": [-7.6, -3.9, -1.4], "r²SCAN+rVV10": [-8.8, -4.9, -2.2], "optB88-vdW": [-8.6, -4.8, -2.1], "RPBE": [-7.8, -4.1, -1.5], "range": [1.2, 1.0, 0.8], "range_without_RPBE": [1.2, 1.0, 0.8]}}}, "in_rev-vdW-DF2": {"apart": {"W((CH3)3CN)*": "W to 5 Si and 2 W", "W(CH3C(CH2)(CH3)N)*": "W to 5 Si and 2 W; C to 1 Si", "H*": "H to 1 Si"}, "along_the_path": {"before": {"eV_against_the_top_on_the_structures_mesh": -1.88, "parting_C2–H4_Å": 1.1, "bonded": "W to 5 Si and 2 W"}, "top": {"eV_against_the_top_on_the_structures_mesh": 0.0, "parting_C2–H4_Å": 1.5, "bonded": "W to 5 Si and 2 W; C to 1 Si; H to 1 Si"}, "after": {"eV_against_the_top_on_the_structures_mesh": -1.34, "parting_C2–H4_Å": 2.89, "bonded": "W to 5 Si and 2 W; C to 1 Si; H to 1 Si"}}, "at_the_top": {"bonds_to_the_slab_Å": {"W1–Si(s)": [2.5, 2.51, 2.57, 2.6, 2.6], "W1–W(s)": [3.24, 3.26], "C2–Si(s)": [2.18], "H4–Si(s)": [1.81]}, "own_bonds_Å": {"C2–C6": 1.56, "C6–C7": 1.54, "C6–C11": 1.54, "W1–N15": 1.8, "C6–N15": 1.44}, "bader_charge_e": -0.26, "bader_charges_e": {"W1": 0.78, "C2": -0.41, "C6": 0.4, "C7": 0.03, "C11": 0.02, "N15": -1.08}, "work_function_eV": {"clean": 4.63, "with_it": 4.23}, "d_band_centre_of_the_bonded_atoms_when_clean_eV": -0.31, "largest_move_of_a_slab_atom_Å": 0.39, "wavenumbers_cm-1": "1295i 58 93 100 119 141 157 180 230 239 277 286 358 415 476 521 623 663 717 806 893 910 954 991 1083 1093 1153 1166 1201 1310 1337 1360 1390 1424 1431 1439 1452 2899 2931 2945 2966 3005 3016 3021 3022", "structure_Å": "W1 0.00 0.00 0.78; C2 -3.01 1.14 2.17; H3 -3.45 0.13 2.23; H4 -3.60 1.77 0.95; H5 -3.77 1.83 2.59; C6 -1.72 1.27 3.02; C7 -1.98 0.61 4.39; H8 -2.21 -0.45 4.27; H9 -2.81 1.11 4.91; H10 -1.08 0.70 5.02; C11 -1.34 2.75 3.20; H12 -0.39 2.83 3.75; H13 -2.12 3.29 3.75; H14 -1.20 3.22 2.21; N15 -0.65 0.58 2.35; Si(s) 0.01 0.01 -1.82; W(s) -0.78 2.45 -1.19; W(s) 2.48 -0.75 -1.21; Si(s) 1.61 1.57 -0.31; Si(s) -1.59 -1.62 -0.48; Si(s) -2.29 0.82 0.14; Si(s) 0.82 -2.32 0.07"}}, "run_times": ["a search for a fragment's poses with the learned potential PET-MAD (99 atoms): 631 s on 16 vCPUs (AMD EPYC).", "a search for a step's saddles with the learned potential PET-MAD (99 atoms): 1,340 s on 16 vCPUs (AMD EPYC).", "rev-vdW-DF2 search for a saddle and its ends in our DFT code, with the learned potential PET-MAD choosing the steps, 2 runs (99 atoms): 684 to 3,828 s each on 16 vCPUs (AMD EPYC, Intel Xeon).", "rev-vdW-DF2 relaxation of a slab in our DFT code (84 atoms): 26 s on 16 vCPUs (AMD EPYC).", "rev-vdW-DF2 single point on a slab in our DFT code, with a search for lower electronic states, 3 runs (84 to 99 atoms): 15 to 298 s each on 16 vCPUs (AMD EPYC).", "r²SCAN+rVV10 single point on a slab in our DFT code, with a search for lower electronic states, 2 runs (84 to 99 atoms): 90 to 275 s each on 16 vCPUs (AMD EPYC).", "optB88-vdW single point on a slab in our DFT code, with a search for lower electronic states, 2 runs (84 to 99 atoms): 30 to 57 s each on 16 vCPUs (AMD EPYC).", "RPBE single point on a slab in our DFT code, with a search for lower electronic states, 2 runs (84 to 99 atoms): 39 to 49 s each on 16 vCPUs (AMD EPYC, Intel Xeon).", "searches for saddles and their ends with a learned potential, and not DFT (99 atoms): 30 s on one shared H100.", "rev-vdW-DF2 force constants of an adsorbate by finite differences in our DFT code, 3 runs (99 atoms): 487 to 662 s each on 16 vCPUs (AMD EPYC, Intel Xeon)."]}